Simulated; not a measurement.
{"formula": "LaTa2Al4", "space_group": "I4/mmm", "property": "electric field gradients and quadrupole couplings", "method": {"name": "r²SCAN", "program": "dft", "known_error": "In our tests on 74 crystals, 83 quadrupole couplings of various elements lay typically 10% from the measured ones, and within 25% four times in five, though small ones can be far off."}, "notes": ["The gradients are for atoms at rest. Vzz is the tensor's principal value of largest size. A coupling is the size of eQVzz/h, for the isotope's tabulated quadrupole moment Q (Stone, IAEA, INDC(NDS)-0833, 2021).", "Spin–orbit coupling is left out, which can move the gradients at and beside Ta. In our tests it moved some heavy elements' by next to nothing, and Bi's in Bi₂Se₃ by over half."], "caution": "Some of these results are doubtful; see the notes after them.", "structure": {"cell": {"a": 7.006, "c": 5.502}, "sites": [["La", "2a", 0, 0, 0], ["Ta", "4d", 0, 0.5, 0.25], ["Al", "8h", 0.3067, 0.3067, 0]], "relaxed_in": "r²SCAN", "starting_structure": "a calculated one from the Alexandria database"}, "values": {"sites": {"La": {"Vzz_1e21_V_per_m2": 4.41, "asymmetry": 0.0, "isotope": "139La", "quadrupole_coupling_size_MHz": 22.0, "highest_NQR_line_MHz": 4.71}, "Ta": {"Vzz_1e21_V_per_m2": -22.3, "asymmetry": 0.0, "isotope": "181Ta", "quadrupole_coupling_size_MHz": 1711, "highest_NQR_line_MHz": 367}, "Al": {"Vzz_1e21_V_per_m2": -2.7, "asymmetry": 0.39, "Vzz_axis": "at right angles to c", "isotope": "27Al", "quadrupole_coupling_size_MHz": 9.59, "highest_NQR_line_MHz": 2.8}}}, "ground_state": {"method": "r²SCAN", "program": "dft", "energy_above_hull_meV_per_atom": 75, "magnetic_order": "none"}, "notes_on_the_results": {"notes": ["By Löwdin's projections, Al's p orbital along the axis of Vzz holds 0.88 electrons, and the two across it 0.71 each on average. These counts move charge from anions to cations, so they compare only between sites with like neighbours, and to about 0.03 electron. In our tests an imbalance of under 0.2 electron followed the gradient poorly.", "At La and Ta, a coarser mesh of k-points may change the gradient by up to a quarter, or by 0.04 × 10²¹ V/m² where it is small."]}, "run_times": {"this_property": ["r²SCAN single point with electric field gradients (7 atoms, 2,916 k-points): 9 s on 16 vCPUs (AMD EPYC).", "r²SCAN single point with electric field gradients (7 atoms, 1,372 k-points): 14 s on 4 vCPUs (AMD EPYC).", "r²SCAN single point (7 atoms, 9×9×9 k-mesh): 11 s on 4 vCPUs (AMD EPYC).", "Together these used 4.1 vCPU-minutes."]}}